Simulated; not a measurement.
{"formula": "PtAlTaO6", "space_group": "P4_2nm", "property": "orbital make-up of the electronic states", "method": {"name": "r²SCAN, with Löwdin's projections of the states", "program": "our DFT code", "known_error": "In our tests on 61 crystals, our DFT code and VASP agreed within 0.05 eV on a centre and 1 point on a share nine times in ten, but another choice of orbitals often changes a share by 10 to 60% of itself, and typically moves a centre by 0.1 eV, or by 0.3 for an early metal's d and 0.7 for a metal's p."}, "notes": ["Our DFT code projects the states on free atoms' orbitals, made orthogonal by Löwdin's method, and our own script averages over energy, so counts and shares are approximate.", "A shell's centre is the mean energy of the middle 80% of its filled states, over all its element's atoms, and its marks are the means around their 10% and 90% points. Its count includes its share of the bonds, so a formally empty shell has one too.", "What a shell has below the lowest energy that is counted, as in the 2s bands of N, O and F, is left out, so its count can be short.", "Energies are from the valence-band top, and states are counted down to −12 eV. A shell may have gaps between its marks, so its centre is a mean and needn't be a level. Weight in a distant band can pull a mark far out, and the centre too.", "The shares of the highest filled and the lowest empty state are means over any states that are degenerate with them. Those within 0.3 eV can differ, since a flatter band nearby can outweigh that state.", "The rest of the states lies in shells that aren't named, such as most elements' outer s, or in no orbital, as between the atoms. Most metals' empty p shells aren't projected on, so their neighbours' counts and shares take in part of that weight.", "These states are calculated without spin–orbit coupling, which would split Pt 5d and Ta 5d.", "The remaining notes are on the crystal's structure and ground state.", "In our tests on compounds of Rh, Ir, Pd, Pt or Au with oxygen or a halogen, the gap in r²SCAN was typically 30 to 50% narrower than HSE06's, which may itself be too wide."], "values": {"filled_shells": {"Pt 5d": {"electrons_per_atom": 7.6, "centre_eV": -3.77, "lower_mark_eV": -6.9, "upper_mark_eV": -0.5}, "Al 3p": {"electrons_per_atom": 0.6, "centre_eV": -5.08, "lower_mark_eV": -7.1, "upper_mark_eV": -2.0}, "Ta 5d": {"electrons_per_atom": 2.3, "centre_eV": -4.78, "lower_mark_eV": -7.2, "upper_mark_eV": -1.9}, "O 2p": {"electrons_per_atom": 5.0, "centre_eV": -3.7, "lower_mark_eV": -6.7, "upper_mark_eV": -1.1}}, "shares_within_0.3_eV_of_the_valence_band_top_percent": {"O 2p": 62, "Pt 5d": 35, "Ta 5d": 2, "the rest": 1}, "shares_within_0.3_eV_of_the_conduction_band_bottom_percent": {"Pt 5d": 43, "Ta 5d": 28, "O 2p": 19, "the rest": 10}, "shares_of_the_highest_filled_state_percent": {"O 2p": 66, "Pt 5d": 32, "Ta 5d": 1, "the rest": 1}, "shares_of_the_lowest_empty_state_percent": {"Pt 5d": 46, "Ta 5d": 29, "O 2p": 15, "the rest": 10}}, "structure": {"cell": {"a": 4.58, "c": 9.005}, "sites": [["Pt", "2a", 0, 0, 0], ["Al", "2a", 0, 0, 0.334], ["Ta", "2a", 0, 0, 0.6698], ["O", "4c", 0.1902, 0.1902, 0.4968], ["O", "4c", 0.1906, 0.1906, 0.1745], ["O", "4c", 0.2064, 0.2064, 0.8287]], "relaxed_in": "r²SCAN", "starting_structure": "a calculated one from the Alexandria database"}, "ground_state": {"method": "r²SCAN", "program": "our DFT code", "energy_above_hull_meV_per_atom": 28, "magnetic_order": "none"}, "run_times": {"this_property": ["Our DFT code, r²SCAN single point with density of states (18 atoms, 108 k-points, 864-point k-mesh for the density of states): 23 s on 16 vCPUs (AMD EPYC)."]}}